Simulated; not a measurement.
{"formula": "Nb5Si3", "space_group": "I4/mcm", "property": "surface energy and work function", "of": {"face": "(0 0 1)", "terminations": ["Si, with 2 Nb at 1.20 Å beneath it as cut", "2 Nb, with NbSi2 at 1.77 Å beneath it as cut"]}, "method": {"name": "r²SCAN on a slab", "program": "dft", "known_error": "In our r²SCAN tests, work functions were 0.2 eV too low on average and up to 0.7 (37 faces of 16 crystals), and five elements' mean surface energies within 21% of measurement; compounds' are untested."}, "notes": ["The surface stress is rough: in our test on one face of a metal, it went from 0.8 to 1.9 N/m with the mesh and the thickness.", "The cut breaks 27.7 Nb–Nb (2.87 to 3.26 Å) and 23.1 Nb–Si (2.73 to 2.97 Å) bonds per nm², for the two new faces together.", "The slab's two sides differ, so its energy and stress are their means, and any pair of numbers is in the order of the terminations.", "The slab is bare and stoichiometric. A learned potential (PET-OMat) chose its cut and starting positions, from which r²SCAN relaxed it, with its middle held. A reconstruction may have been missed, and no other thickness was tried."], "caution": "The crystal's structure or ground state is in some doubt; see the notes after the results.", "structure": {"cell": {"a": 6.586, "c": 11.882}, "sites": [["Nb", "4c", 0, 0, 0], ["Nb", "16l", 0.1664, 0.6664, 0.1487], ["Si", "4a", 0, 0, 0.25], ["Si", "8h", 0.3713, 0.8713, 0]], "relaxed_in": "r²SCAN", "starting_structure": "a measured one from the Crystallography Open Database", "slab": {"atoms": 32, "thickness_A": 11.9, "surface_cell": {"a": 6.59, "b": 6.59, "gamma": 90.0}}}, "values": {"mean_surface_energy_J_per_m2": 2.76, "work_function_eV": [4.84, 3.87], "mean_tensile_surface_stress_averaged_over_directions_N_per_m": 0.8, "outer_atoms_move_out_from_slab_middle_A": [{"Si": -0.25}, {"Nb": -0.12}]}, "ground_state": {"method": "r²SCAN", "program": "dft", "energy_above_hull_meV_per_atom": 0, "magnetic_order": "none"}, "notes_on_the_results": {"notes": ["Another cut of this face gives 2.7 J/m².", "The remaining notes are on the crystal's structure and ground state.", "Learned potentials relaxed some other structures of this formula and put them higher, and DFT didn't calculate them, so one may still be lower."]}, "run_times": {"this_property": ["The learned potential PET-OMat, first guess at the structure, which DFT may not use (16 atoms): 7 s on 4 vCPUs (Intel Xeon).", "The learned potential PET-OMat, screening and relaxations of candidate slabs, 4 runs (at most 112 atoms): from 42 s (1 face) to 2.9 min (13 faces) on 16 vCPUs (AMD EPYC), summing to 5.6 min.", "r²SCAN relaxation in a fixed cell, 8 runs (cell with vacuum): from 83 s (32 atoms, 36 k-points, 4 steps) to 30 min (96 atoms, 12 k-points, 7 steps) on 16 vCPUs, summing to 78 min.", "r²SCAN single point, 15 runs: from 18 s (16 atoms, 864 k-points) to 6.2 min (96 atoms, 24 k-points, cell with vacuum) on 16 vCPUs, summing to 30 min.", "Together these used 30 vCPU-hours.", "These runs were for 8 cuts of its faces together."]}}